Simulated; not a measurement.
{"formula": "AcAmB12", "space_group": "P4/mmm", "property": "relaxed structure and formation energy", "method": {"name": "r²SCAN", "program": "dft", "known_error": "On compounds of Pa to Cm in our tests, with or without rVV10, it missed over 50 measured formation enthalpies by 0.07 to 0.08 eV per atom and 147 volumes by 2.2% on average."}, "notes": ["DFT took every step of the relaxation. No distortion of lower symmetry was looked for, except any that an order of spins or orbitals brings, so the crystal may be unstable against one.", "The values with spin–orbit coupling rest on a further run, with no atom moved and the spins started along c. All the others leave it out. With Pa to Cm we haven't tested the coupling's effect on the formation energy against measurement, and it can differ much between functionals and between programs.", "The hull is built from a list of measured and predicted phases of these elements, in the same method. Most of those were relaxed by a learned potential and then loosely by DFT, which in a few left the potential's cell as it was.", "In our tests the cohesive energies of Th to Cm missed by up to 1 eV per atom.", "The density takes Am's mass number as 243.", "The states at the Fermi level are averaged over about 0.1 eV.", "A label such as B1 counts that element's sites, in the structure's order.", "Nearly all the compounds of Am from which the hull is built are copies of like elements' compounds, so a missing competing phase is likelier than usual.", "A partly filled 5f shell has several states in r²SCAN, and a calculation can end in one that is up to 0.1 eV per atom above the lowest, with another gap and another ranking of the magnetic orders. In our tests, r²SCAN's volumes for metals with moments on americium ran from 4 to 15% too large. In our tests against measurement, r²SCAN bound trivalent americium too weakly, by about 0.8 eV for each Am atom, and tetravalent by 0.4. So it can make americium divalent where it really isn't.", "The moments on americium are the spins alone, without the orbital moment. In trivalent americium, the usual kind, the orbital moment cancels the spin, so americium may really have no moment.", "DFT can miss strong correlation in the 5f bands of americium, so the real states at the Fermi level may be quite different.", "r²SCAN can give a metal moments that are too large, or that the real one lacks, and can choose the wrong order."], "structure": {"cell": {"a": 4.174, "c": 8.341}, "sites": [["Ac", "1a", 0, 0, 0], ["Am", "1b", 0, 0, 0.5], ["B", "2h", 0.5, 0.5, 0.1018], ["B", "2h", 0.5, 0.5, 0.4007], ["B", "8t", 0.201, 0.5, 0.2526]], "relaxed_in": "r²SCAN", "before_relaxation": {"source": "a guess, made by putting other elements into another crystal's structure, with its cell estimated from like compounds, by learned potentials and a fit to DFT's volumes", "space_group": "P4/mmm", "cell": {"a": 4.183, "c": 8.362}, "sites": [["Ac", "1a", 0, 0, 0], ["Am", "1b", 0, 0, 0.5], ["B", "2h", 0.5, 0.5, 0.1016], ["B", "2h", 0.5, 0.5, 0.4003], ["B", "8t", 0.2014, 0.5, 0.252]]}}, "values": {"formation_energy_eV_per_atom": -0.561, "energy_above_hull_meV_per_atom": 0, "cohesive_energy_eV_per_atom": 6.28, "band_gap_eV": 0.0, "states_at_fermi_level_per_eV_per_atom": 0.09, "unenhanced_sommerfeld_coefficient_mJ_per_K2_per_mol_of_atoms": 0.21, "density_g_per_cm3": 6.85, "volume_Å3_per_atom": 10.38, "magnetic_order": "antiferromagnetic", "kind_of_order_is_decided_in_this_method": true, "net_moment_μB_per_formula_unit": 0.0, "formation_energy_with_spin_orbit_eV_per_atom": -0.551, "band_gap_with_spin_orbit_eV": 0.0, "states_at_fermi_level_with_spin_orbit_per_eV_per_atom": 0.12, "dimensions_of_bonding": 3, "is_polar": false, "nearest_neighbours_Å": {"B–B": 1.66, "Am–B": 3.05, "Ac–B": 3.07}, "neighbours": {"Ac": "24 B (8 at 3.07 and 16 at 3.08 Å)", "Am": "24 B (16 at 3.05 and 8 at 3.07 Å)", "B1": "5 B (1 at 1.70 and 4 at 1.77 Å) and 4 Ac at 3.07 Å", "B2": "5 B (1 at 1.66 and 4 at 1.76 Å) and 4 Am at 3.07 Å", "B3": "5 B (1 at 1.68, 1 at 1.76 and 3 at 1.77 Å), 2 Am at 3.05 Å and 2 Ac at 3.08 Å"}, "lowest_mixture_of_other_formulas": [{"formula": "AcAm3B24", "space_group": "Cmmm", "share_of_atoms": 0.667, "formation_energy_eV_per_atom": -0.534, "structure_is_by_analogy": true}, {"formula": "AcB6", "space_group": "Pm-3m", "share_of_atoms": 0.333, "formation_energy_eV_per_atom": -0.607, "structure_is_by_analogy": true}], "energy_above_that_mixture_meV_per_atom": -2}, "notes_on_the_results": {"notes": ["The formation energy is relative to fcc Ac, distorted double hcp Am (antiferromagnetic in r²SCAN, unlike the real metal) and α-rhombohedral B.", "Another structure of this formula, one built by analogy with a form of LaEuB₁₂, in space group Fm-3m, is level with the crystal, and has nearly the same volume.", "The relaxed crystal is itself among the listed phases, one built by analogy with a form of LaEuB₁₂.", "Actinium and americium have no stable isotopes, so this crystal is radioactive."]}, "run_times": {"relaxation_and_ground_state": ["r²SCAN single point, 5 runs (14 atoms, spin-polarised): from 7 s (64 k-points) to 16 s (384 k-points, light settings) on 4 vCPUs (AMD EPYC), summing to 62 s.", "r²SCAN single point, 8 runs (spin-polarised): from 8 s (28 atoms, 150 k-points, light settings) to 72 s (28 atoms, 196 k-points, light settings) on 16 vCPUs, summing to 4.8 min.", "r²SCAN relaxation (14 atoms, 294 k-points, spin-polarised, 5 steps): 24 s on 16 vCPUs (Intel Xeon).", "r²SCAN single point with band energies (28 atoms, 288 k-points, bands at 141 k-points, spin-polarised): 76 s on 16 vCPUs (Intel Xeon).", "r²SCAN single point with density of states (28 atoms, 64 k-points, 512-point k-mesh for the density of states, spin-polarised): 24 s on 16 vCPUs (Intel Xeon).", "r²SCAN+SOC single point with density of states (28 atoms, 64 k-points, 512-point k-mesh for the density of states): 3.5 min on 16 vCPUs (AMD EPYC).", "Together these used 2.8 vCPU-hours."]}}